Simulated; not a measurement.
{"formula": "MnFe3Pd12", "space_group": "P4/mmm", "property": "orbital make-up of the electronic states", "method": {"name": "r²SCAN, with Löwdin's projections of the states", "program": "our DFT code", "known_error": "In our tests on 61 crystals, our DFT code and VASP agreed within 0.05 eV on a centre and 1 point on a share nine times in ten, but another choice of orbitals often changes a share by 10 to 60% of itself, and typically moves a centre by 0.1 eV, or by 0.3 for an early metal's d and 0.7 for a metal's p."}, "notes": ["Our DFT code projects the states on free atoms' orbitals, made orthogonal by Löwdin's method, and our own script averages over energy, so counts and shares are approximate.", "A shell's centre is the mean energy of the middle 80% of its filled states, over all its element's atoms, and its marks are the means around their 10% and 90% points. Its count includes its share of the bonds, so a formally empty shell has one too.", "Energies are from the Fermi level, and states are counted down to −12 eV. A shell may have gaps between its marks, so its centre is a mean and needn't be a level. Weight in a distant band can pull a mark far out, and the centre too.", "Densities of states are of both spins, and are converged to about 5%, except beside narrow peaks and in dips. Those at the Fermi level are averaged over about 0.1 eV, so beside a steep edge they take in its tail.", "The rest of the states lies in shells that aren't named, such as most elements' outer s, or in no orbital, as between the atoms. Most metals' empty p shells aren't projected on, so their neighbours' counts and shares take in part of that weight.", "The remaining notes are on the crystal's structure and ground state.", "r²SCAN puts the magnetic metals Cr, Fe and Co too low in energy beside many of their compounds, so one that has been made can seem unstable, most of all where that element is among its competing phases.", "r²SCAN can give a metal moments that are too large, or that the real one lacks, and can choose the wrong order."], "structure": {"cell": {"a": 3.869, "c": 15.484}, "sites": [["Mn", "1a", 0, 0, 0], ["Fe", "1b", 0, 0, 0.5], ["Fe", "2g", 0, 0, 0.2496], ["Pd", "1c", 0.5, 0.5, 0], ["Pd", "1d", 0.5, 0.5, 0.5], ["Pd", "2h", 0.5, 0.5, 0.2521], ["Pd", "4i", 0, 0.5, 0.1284], ["Pd", "4i", 0, 0.5, 0.376]], "relaxed_in": "r²SCAN", "starting_structure": "a calculated one from the Alexandria database"}, "values": {"filled_shells": {"Mn 3d": {"electrons_per_atom": 5.4, "centre_eV": -2.87, "lower_mark_eV": -4.6, "upper_mark_eV": -1.1}, "Fe 3d": {"electrons_per_atom": 6.3, "centre_eV": -4.06, "lower_mark_eV": -5.5, "upper_mark_eV": -1.3}, "Pd 4d": {"electrons_per_atom": 9.3, "centre_eV": -2.9, "lower_mark_eV": -5.0, "upper_mark_eV": -1.0}}, "states_at_the_fermi_level_per_eV_per_atom": 0.58, "mean_states_per_eV_per_atom_in_ranges_from_the_fermi_level": {"−1.5 to 0 eV": 1.17, "−0.3 to 0 eV": 0.7, "0 to 0.3 eV": 0.43, "0 to 1.5 eV": 0.73}, "shares_at_the_fermi_level_percent": {"Pd 4d": 73, "Fe 3d": 10, "Mn 3d": 1, "the rest": 16}, "states_at_the_fermi_level_per_eV_per_atom_of_its_element": {"Mn 3d": 0.11, "Fe 3d": 0.31, "Pd 4d": 0.56}}, "ground_state": {"method": "r²SCAN", "program": "our DFT code", "energy_above_hull_meV_per_atom": 2, "magnetic_order": "ferromagnetic"}, "notes_on_the_results": {"notes": ["Within 1.5 eV of the Fermi level the density of states, per eV and atom and averaged over about 0.1 eV, is highest (2.25) at the lower end of that range. Within 1.5 eV of the Fermi level it is lowest (0.29) at +1.40 eV."]}, "run_times": {"this_property": ["Our DFT code, r²SCAN single point with density of states (16 atoms, 243 k-points, 1,445-point k-mesh for the density of states, spin-polarised): 73 s on 16 vCPUs (AMD EPYC)."]}}